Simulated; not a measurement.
{"formula": "Mg2SiSe4", "space_group": "Pnma", "property": "point defect", "of": {"defect": "Se on Si's site"}, "method": {"name": "HSE06 supercell at one k-point, with the atoms held where r²SCAN left them after a search in PBEsol, and corrected for its size", "program": "VASP 6.6.1, with our DFT code for the band gap and the permittivities, and pydefect 0.10.1 for the correction", "known_error": "This sort of defect wasn't checked systematically, but donors' levels deeper than 0.1 eV were 0.3 eV from measured ones on average, and anion vacancies' 0.5 eV."}, "notes": ["Charges from +2 to −4 were calculated, in a supercell of 56 atoms whose images lie 10.0 Å apart. There, at one mean-value k-point, away from Γ, VASP relaxed 25 defect structures with PBEsol, and then, with r²SCAN, the best at each charge that the defect held. A relaxation stops, often at its first step in the second functional, once it is predicted to gain under 4 meV more in the first or 8 meV in the second, and that gain is counted. One that runs out of steps may have up to 50 meV left. The size correction (after Kumagai and Oba) uses a static permittivity of 9.4 to 10.7 by axis.", "Only the nearest neighbours are listed, so longer bonds may be left out.", "The remaining notes are on the crystal's structure and ground state.", "The gap in r²SCAN is typically 20 to 30% too narrow, by our tests."], "caution": "Some of these results are doubtful; see the notes after them.", "values": {"host_band_gap_eV": 3.07, "stable_charges": [2, 1, 0, -1, -2, -4], "transition_levels": [{"charges": "+2/+1", "above_valence_band_eV": 0.17, "below_conduction_band_eV": 2.89}, {"charges": "+1/0", "above_valence_band_eV": 0.73, "below_conduction_band_eV": 2.34}, {"charges": "0/-1", "above_valence_band_eV": 1.66, "below_conduction_band_eV": 1.41}, {"charges": "-1/-2", "above_valence_band_eV": 1.95, "below_conduction_band_eV": 1.12}, {"charges": "-2/-4", "above_valence_band_eV": 2.96, "below_conduction_band_eV": 0.11}]}, "structure": {"cell": {"a": 13.405, "b": 7.831, "c": 6.254}, "sites": [["Mg", "4a", 0, 0, 0], ["Mg", "4c", 0.2318, 0.25, 0.4939], ["Si", "4c", 0.4111, 0.25, 0.9045], ["Se", "4c", 0.0677, 0.25, 0.7431], ["Se", "4c", 0.4076, 0.25, 0.2646], ["Se", "8d", 0.1673, 0.5212, 0.2491]], "relaxed_in": "r²SCAN", "starting_structure": "a calculated one from the Materials Project"}, "ground_state": {"method": "r²SCAN", "program": "our DFT code", "energy_above_hull_meV_per_atom": 0, "magnetic_order": "none"}, "notes_on_the_results": {"notes": ["VASP then ran HSE06 on seven of the defect's structures and on the perfect cell, with the atoms held. Those are the states that were stable in r²SCAN or might become so, and the hybrid hasn't tested any other charge. The valence-band top is the perfect cell's highest level, moved by r²SCAN's step from its k-point to the true top, and the gap of 3.1 eV is HSE06's by our DFT code.", "As the Fermi level rises through the gap, the defect's charge goes from +2 to +1, then 0, then −1, then −2, then −4. (+2/+1) lies 0.17 eV above the valence-band top and 2.89 eV below the conduction-band bottom. (+1/0) lies 0.73 eV above the valence-band top and 2.34 eV below the conduction-band bottom. (0/−1) lies 1.66 eV above the valence-band top and 1.41 eV below the conduction-band bottom. (−1/−2) lies 1.95 eV above the valence-band top and 1.12 eV below the conduction-band bottom. (−2/−4) lies 2.96 eV above the valence-band top and 0.11 eV below the conduction-band bottom. It takes more than one electron at once (negative U), and there the charge −3 lies 0.17 eV higher.", "Counting from the valence-band top, the study from r²SCAN's energies, in the same gap, has (+2/+1) at 0.14 eV; (+1/0) at 0.67 eV; (0/−1) at 1.69 eV; (−1/−2) at 2.04 eV; (−2/−4) at 2.98 eV.", "At a charge of +2, it has 4 Se at 2.37 to 2.42 Å, where Si had 4 Se at 2.25 to 2.29 Å. At a charge of +1, with one unpaired electron and 79% of the atoms' spin on four Se, it has 4 Se at 2.43 to 2.48 Å, where Si had 4 Se at 2.25 to 2.29 Å. At a charge of 0, it has 4 Se at 2.46 to 2.54 Å, where Si had 4 Se at 2.25 to 2.29 Å. At a charge of −1, with one unpaired electron and 91% of the atoms' spin on two Se, it has 4 Se at 2.50 to 3.03 Å, where Si had 4 Se at 2.25 to 2.29 Å, and lies 0.6 Å off the site. At a charge of −2, it has 3 Se at 2.46 to 2.60 Å, where Si had 4 Se at 2.25 to 2.29 Å (of which 1 Se is now 3.51 Å away), and lies 0.9 Å off the site.", "That near the valence-band top, and at so high a charge, (+2/+1) may not lie in the gap at all, given the error of the correction for the cell's size. That near the conduction-band bottom, and at so high a charge, (−2/−4) may not lie in the gap at all, given the error of the correction for the cell's size.", "HSE06 often makes so wide a gap too narrow, by a few tenths of an eV or, in the widest, by over 2 eV, so levels may lie further from one edge or both than is given, and one just inside the true gap may be missed."]}, "run_times": {"this_property": ["Our DFT code, r²SCAN single point (28 atoms, 18 k-points): 23 s on 4 vCPUs (AMD EPYC).", "Our DFT code, HSE06 single point (28 atoms, 18 k-points): 1.9 min on 32 vCPUs (AMD EPYC).", "Our DFT code, r²SCAN single point with band energies (28 atoms, 32 k-points, bands at 4 k-points): 14 s on 16 vCPUs (AMD EPYC).", "Our DFT code, r²SCAN DFPT Γ-point phonons, permittivity and Born charges with their ground state (28 atoms, 24 k-points, further k-points of its own for the field's response): 3.7 min on 16 vCPUs (AMD EPYC).", "pydefect, finite-size charge corrections, 32 runs: 2 to 3 s each on 4 vCPUs, summing to 76 s.", "Its runs, timed or not, include those on the perfect crystal, and the semilocal search for the defect's structures."]}}